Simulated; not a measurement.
{"formula": "MgMn3Pd4", "space_group": "Fmmm", "property": "Bader charges", "method": {"name": "r²SCAN, with Bader's analysis of the density", "program": "our DFT code", "known_error": "In our tests on over 100 crystals, our DFT code's and VASP's mean charges of an element differed by 0.01 e in the median, and by about 0.3 e at most, in perchlorates, where our DFT code's match a calculation with all the electrons."}, "notes": ["Sites are numbered by element in the order of the structure's list, and are given only where an element's atoms differ by 0.05 e or more.", "A Bader charge is not an oxidation state: in a salt it's usually smaller, and in an alloy it also counts how the atoms share the space.", "Our own script averages the atoms' charges, and gives any maximum of the density on a bond between two like atoms of a non-metal or metalloid to those atoms.", "Electrons between the atoms, as in an electride, count as an atom's unless the density has a maximum there.", "The remaining notes are on the crystal's structure and ground state.", "r²SCAN can give a metal moments that are too large, or that the real one lacks, and can choose the wrong order.", "r²SCAN's large moments on Mn made several metals' volumes over 5% too large in our tests."], "values": {"mean_charges_e": {"Mg": 1.59, "Mn": 0.75, "Pd": -0.96}, "charges_of_unlike_sites_e": {"Mn1": 0.71, "Mn2": 0.77}, "mean_basin_volumes_Å3": {"Mg": 5.3, "Mn": 11.9, "Pd": 19.7}}, "structure": {"cell": {"a": 5.828, "b": 7.078, "c": 11.622}, "sites": [["Mg", "4a", 0, 0, 0], ["Mn", "4b", 0, 0, 0.5], ["Mn", "8i", 0, 0, 0.2534], ["Pd", "16j", 0.25, 0.25, 0.1263]], "relaxed_in": "r²SCAN", "starting_structure": "a calculated one from the Alexandria database"}, "ground_state": {"method": "r²SCAN", "program": "our DFT code", "energy_above_hull_meV_per_atom": 21, "magnetic_order": "antiferromagnetic"}, "notes_on_the_results": {"notes": ["The remaining notes are on the crystal's structure and ground state.", "The crystal's relaxation began in space group I4/mmm with 8 atoms in the primitive cell, and didn't keep that symmetry."]}, "run_times": {"this_property": ["Our DFT code, r²SCAN single point with Bader charges (16 atoms, 360 k-points, spin-polarised): 77 s on 16 vCPUs (AMD EPYC)."]}}